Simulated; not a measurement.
{"formula": "Ba2La3Cr3Ti2O15", "space_group": "Cmmm", "property": "refractive index and optical absorption", "method": {"name": "r²SCAN+U by independent particles, moved to HSE06's gap, without excitons, local fields, phonons or spin–orbit coupling", "program": "dft", "known_error": "We have no test on magnets, and in our tests on 54 other crystals with direct gaps over 1.2 eV, it missed the refractive index measured below the gap by 3% on average."}, "notes": ["In a magnet one shift for all transitions is crude, and those within an ion's own shell, which colour many such crystals, are missing. r²SCAN+U misplaces the f levels of La, so the transitions from or to them are unreliable.", "The onsets share the error of HSE06's gap. In our tests on 44 magnetic insulators of 3d metals, HSE06 missed the measured gap, mostly an edge of absorption, by 0.7 eV on average, and was usually too wide.", "The remaining notes are on the crystal's structure and ground state.", "In our tests on oxides, the gap in r²SCAN with a U missed measured ones by 0.5 eV on average, and was about as often too wide as too narrow.", "r²SCAN+U can choose the wrong magnetic order, or give one to a crystal that really has none."], "values": {"refractive_index_at_long_wavelengths": 2.27, "electronic_permittivity": 5.14, "refractive_index_at_589_nm": 2.35, "refractive_index_at_589_nm_by_polarisation": {"along a": 2.35, "along b": 2.37, "along c": 2.33}, "birefringence_at_long_wavelengths": 0.029, "birefringence_at_589_nm": 0.044, "abbe_number": 18, "onset_of_direct_absorption_at_1_per_μm_eV": 2.96, "onset_above_band_gap_eV": 0.07, "onset_of_direct_absorption_at_10_per_μm_eV": 3.58, "direct_absorption_at_589_nm_per_μm": 0, "efficiency_of_an_ideal_solar_cell_0.5_μm_thick_by_direct_absorption_percent": 4.5}, "structure": {"cell": {"a": 5.577, "b": 27.626, "c": 3.926}, "sites": [["Ba", "4i", 0, 0.1979, 0], ["La", "2a", 0, 0, 0], ["La", "4i", 0, 0.403, 0], ["Cr", "2c", 0.5, 0, 0.5], ["Cr", "4j", 0, 0.0983, 0.5], ["Ti", "4j", 0, 0.3018, 0.5], ["O", "2b", 0.5, 0, 0], ["O", "4f", 0.25, 0.25, 0.5], ["O", "4i", 0, 0.095, 0], ["O", "4i", 0, 0.3038, 0], ["O", "8q", 0.2366, 0.3532, 0.5], ["O", "8q", 0.2494, 0.4508, 0.5]], "relaxed_in": "r²SCAN+U (U = 1 eV on Cr and 1.4 eV on Ti)", "starting_structure": "a calculated one from the Materials Project"}, "ground_state": {"method": "r²SCAN+U", "program": "dft", "energy_above_hull_meV_per_atom": 22, "magnetic_order": "antiferromagnetic"}, "notes_on_the_results": {"notes": ["Every transition is moved up by 1.09 eV, which makes the least direct gap 2.90 eV, as in HSE06. That is also its band gap, to within 0.02 eV.", "The transition across r²SCAN+U's least direct gap is weak: its Kane energy 2|p|²/m is 0.02 eV, as a mean over polarisations (0.00 along a, 0.05 along b and 0.00 along c). The first transition at that point whose mean Kane energy is 1 eV or more lies 2.30 eV higher.", "Some polarisation reaches 1 per μm at 2.94 eV, and at 3.26 eV all of them do, a spread of 0.32 eV. By axis, it is first reached at 2.94 eV along a, 2.95 eV along b and 3.26 eV along c. In between, the strongest absorption falls back to 1.1 per μm, at 3.13 eV.", "Up to 10 eV, the mean ε₂, smoothed, has peaks of 1.3 at 3.7 eV, 6.5 at 6.1 eV and 6.0 at 9.3 eV.", "Sunlight (AM1.5G) offers 2.5 mA/cm² above the band gap of 2.89 eV, of which a film 500 nm thick on a mirror, with no reflection at its front, absorbs 1.9. With only the radiative loss of a perfect absorber with that gap, a film's efficiency would be 4.5%."]}, "run_times": {"this_property": ["HSE06 single point with band energies (50 atoms, 15 k-points, bands at 6 k-points, spin-polarised): 1.9 min on 32 vCPUs (AMD EPYC).", "r²SCAN+U single point with independent-particle optics, 2 runs (50 atoms, 60 k-points, spin-polarised): 97 s (1 k-point for the optics, 210 empty bands) and 72 min (278 empty bands) on 16 vCPUs (AMD EPYC).", "Together these used 21 vCPU-hours."]}}